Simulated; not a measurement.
{"formula": "CuGaI2Br2", "space_group": "P1", "property": "spin–orbit splittings at the band edges", "method": {"name": "r²SCAN with spin–orbit coupling", "program": "dft", "known_error": "In our tests on 11 semiconductors with no atom heavier than tellurium, r²SCAN's split-off energies were typically 5% under the measured ones (in Carrier and Wei, arXiv:cond-mat/0403409), while its gaps are usually too narrow, and its spin splittings have had only one test against measurement (Sakano et al., arXiv:1205.3005)."}, "notes": ["The bands, and so the gap, were made self-consistent with spin–orbit coupling, with no atom moved.", "Coordinates of k are in the reciprocal axes of the conventional cell.", "The remaining notes are on the crystal's structure and ground state.", "r²SCAN binds monovalent Cu in halides too weakly against divalent Cu and the metal, by 0.3 to 0.5 eV for each Cu atom in our tests against measurement. So it makes the real CuCl, CuBr and CuI unstable, and halides with less Cu too stable.", "r²SCAN+rVV10 puts Cu's and Ag's filled d levels too high, so such a compound's gap is typically 1 to 2 eV too narrow, and can close."], "structure": {"cell": {"a": 5.846, "b": 5.867, "c": 6.816, "alpha": 114.3, "beta": 113.63, "gamma": 90.45}, "sites": [["Cu", "1a", 0, 0, 0], ["Ga", "1a", 0.7553, 0.2359, 0.5004], ["I", "1a", 0.138, 0.6125, 0.7552], ["I", "1a", 0.3856, 0.3739, 0.2442], ["Br", "1a", 0.6378, 0.1209, 0.7476], ["Br", "1a", 0.8658, 0.8814, 0.2507]], "relaxed_in": "r²SCAN+rVV10", "starting_structure": "a calculated one from the Open Quantum Materials Database"}, "values": {"r²SCAN_gap_without_the_coupling_eV": 2.14, "r²SCAN_gap_with_the_coupling_eV": 2.06, "valence_top_at": "near k = (0, 0.02, 0.02)", "conduction_bottom_at": "near k = (0, 0, 0.02)", "valence_split_off_energy_eV": 0.2, "valence_spin_splitting_meV": 10, "valence_spin_splitting_coefficient_α_eV_Å": 0.13, "conduction_spin_splitting_meV": 13, "conduction_spin_splitting_coefficient_α_eV_Å": 0.29}, "ground_state": {"method": "r²SCAN+rVV10", "program": "dft", "energy_above_hull_meV_per_atom": 6, "magnetic_order": "none"}, "notes_on_the_results": {"notes": ["Without the coupling, the valence edge at Γ has three levels within 87 meV. With it, the second pair of levels there lies 71 meV lower than the first, and the third 249 meV lower. That fits one threefold level which the crystal field has split, with a split-off energy of 205 meV, though the levels' orbitals weren't examined.", "Without the coupling, the conduction edge isn't a threefold level that lies clear of the other bands, so it gets no split-off energy.", "Spins at the valence edge: the band's two branches lie 9.9 meV apart. The edge lies 0.041 Å⁻¹ from Γ, where time reversal makes them meet, and 1.4 meV higher than the band there. Near Γ they part by 2αk, with a linear coefficient α of 0.13 eV Å roughly along [0 1 1], 0.10 along [3 −1 2], and next to nothing at right angles to both. The spins mix Rashba's pattern with a radial one. Their component along any one axis makes up at most 65% of their squared length, with each direction of k weighted by its splitting squared. Rashba's pattern makes up 85% of the spins' squared length, with the same weights.", "Spins at the conduction edge: the band's two branches lie 13 meV apart. The edge lies 0.023 Å⁻¹ from Γ, where time reversal makes them meet, and 2.8 meV lower than the band there. Near Γ they part by 2αk, with a linear coefficient α of 0.29 eV Å roughly along [0 1 2], 0.20 roughly along [3 −1 1], and 0.06 at right angles to both. The spins circle round the point at right angles to k, in Rashba's pattern. Their component along any one axis makes up at most 66% of their squared length, with each direction of k weighted by its splitting squared. Rashba's pattern makes up 88% of the spins' squared length, with the same weights."]}, "run_times": {"this_property": ["r²SCAN single point, 2 runs (6 atoms): 16 s (4×4×4 k-mesh) and 41 s (240 k-points) on 4 vCPUs (Intel Xeon).", "r²SCAN single point with band energies (6 atoms, 4×4×4 k-mesh, bands at 196 k-points): 15 s on 16 vCPUs (Intel Xeon).", "r²SCAN single point with band energies (6 atoms, 4×4×4 k-mesh, bands at 7 k-points): 14 s on 4 vCPUs (Intel Xeon).", "r²SCAN+SOC single point with band energies (6 atoms, 4×4×4 k-mesh, with a search for the band edges over many further k-points): 32 s on 16 vCPUs (Intel Xeon).", "Together these used 17 vCPU-minutes."]}}